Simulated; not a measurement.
{"material": "amorphous Hf₇₆Sc₁₄Ta₁₀ oxide", "nominal_atomic_percent": {"Hf": 25.5, "O": 66.44, "Sc": 4.7, "Ta": 3.36}, "how_its_cells_were_made": "The learned potential PET-MAD-S 1.6 cooled 6 melts of about 100 atoms (starting temperature 4100 to 4500 K) at 89 to 98 K/ps, with its pressure corrected to DFT's, to 45% of their starting temperature, and then to 300 K in a few ps. VASP, in r²SCAN+rVV10 without spin, then relaxed each glass's atoms and volume at 0 K. Springs kept the hot anions from pairing. So fast a quench leaves more disorder than a real glass has, and the composition may really crystallise or unmix.", "cell": "Number 6 of 6. One cell's values scatter about the glass's.", "atoms_in_the_cell": {"Hf": 26, "O": 67, "Sc": 5, "Ta": 3}, "structure": {"method": "A learned potential's quench, last relaxed in r²SCAN+rVV10 by our DFT code.", "cubic_cell_side_angstrom": 10.827, "positions_angstrom": {"Hf": [[0.29, 0.77, 0.5], [0.05, 9.49, 5.86], [3.63, 5.63, 9.54], [8.1, 3.7, 7.6], [9.94, 3.74, 1.8], [2.42, 7.98, 4.47], [6.6, 4.83, 1.1], [5.34, 1.33, 6.31], [10.04, 8.19, 2.42], [8.86, 0.49, 8.03], [6.62, 8.68, 0.94], [2.06, 4.43, 4.03], [2.24, 7.25, 1.38], [7.95, 1.18, 0.09], [5.79, 0.1, 3.32], [7.1, 9.47, 5.94], [3.33, 0.06, 0.87], [0.52, 4.06, 9.52], [5.43, 2.81, 9.61], [8.59, 6.36, 5.21], [3.95, 8.0, 7.31], [5.67, 10.07, 8.99], [5.55, 7.07, 3.67], [10.12, 2.76, 5.12], [0.88, 6.5, 7.1], [9.64, 6.83, 10.36]], "O": [[0.35, 2.78, 0.31], [3.55, 7.08, 10.76], [4.97, 1.16, 8.55], [7.5, 10.37, 9.8], [2.61, 9.16, 1.38], [5.14, 10.15, 0.18], [2.66, 6.66, 8.06], [3.67, 9.71, 8.29], [5.86, 8.94, 2.85], [5.3, 10.36, 5.3], [2.93, 2.85, 3.22], [1.65, 0.93, 1.91], [6.39, 3.12, 6.34], [0.09, 3.94, 3.5], [10.2, 5.09, 0.42], [8.55, 7.59, 8.78], [9.08, 4.41, 5.69], [9.34, 1.74, 1.57], [5.65, 1.87, 4.3], [8.07, 4.24, 2.32], [8.95, 9.76, 6.69], [9.49, 4.1, 8.82], [3.58, 4.28, 5.68], [1.35, 2.83, 5.42], [0.34, 10.75, 7.39], [1.01, 7.67, 3.12], [6.49, 4.43, 8.68], [8.54, 2.23, 3.94], [1.84, 0.13, 10.2], [6.33, 5.38, 4.69], [9.27, 2.03, 6.83], [9.72, 0.77, 9.84], [10.06, 10.25, 1.73], [4.06, 2.07, 0.23], [7.15, 7.77, 4.92], [6.8, 2.79, 0.36], [4.03, 3.79, 8.18], [10.71, 0.97, 4.2], [7.71, 5.84, 10.42], [1.73, 8.36, 6.53], [9.77, 9.44, 4.06], [9.2, 6.65, 3.38], [7.31, 0.1, 1.8], [3.29, 1.42, 6.53], [10.11, 7.4, 6.11], [1.63, 2.34, 8.5], [7.59, 2.04, 8.92], [6.01, 8.63, 7.49], [6.86, 0.26, 7.24], [4.92, 4.58, 10.74], [0.18, 6.28, 8.99], [3.91, 0.29, 2.82], [1.71, 6.14, 5.18], [2.34, 5.2, 2.22], [6.07, 7.99, 9.93], [1.75, 9.93, 4.63], [6.25, 6.74, 1.77], [2.23, 4.6, 10.41], [4.3, 7.6, 5.41], [0.29, 7.63, 0.69], [5.06, 6.39, 8.04], [3.65, 7.25, 3.02], [8.54, 8.14, 0.93], [5.35, 4.11, 2.49], [1.17, 4.51, 7.44], [7.49, 5.84, 7.04], [7.65, 10.68, 4.34]], "Sc": [[2.17, 1.0, 3.79], [5.4, 4.88, 6.62], [2.13, 0.35, 8.23], [3.56, 3.66, 1.44], [6.73, 3.51, 3.93]], "Ta": [[6.98, 6.61, 8.82], [2.55, 3.2, 7.0], [9.13, 0.39, 3.23]]}}, "density": {"method": "The volume that VASP's r²SCAN+rVV10 gave after the learned potential's quench.", "known_error": "It was 4% from the measured density (root mean square) in 45 oxide glasses and dense films.", "g_per_cm3": 8.48}, "thermal_conductivity": {"method": "Calculated by the harmonic theory of Allen and Feldman, in r²SCAN+rVV10 without spin, by our plane-wave PAW DFT code. That relaxed the cell's atoms again at its volume, to 0.003 eV/Å, and found its force constants by perturbation theory, at 500 eV and Γ. They were interpolated to 4×4×4 wavevectors, with the long-ranged forces of the Born charges. A mode's diffusivity sums its couplings to the others by the heat flux, and we gave that sum's delta function a Gaussian's standard deviation of 1.1 meV, which is four spacings of the lower half of the modes. The modes have Bose–Einstein statistics, and the structure is frozen at every temperature. Anharmonicity, the long free paths of sound waves, any electrons' heat and a film's interfaces are left out.", "known_error": "It usually reads low, and it failed its check on films. For about 55 bulk oxide glasses at room temperature, it gave a median 0.8 of the measured value, and 0.65 to 1.1 for eight in ten. About a quarter of those were measured as diffusivities, which we multiplied by our own heat capacities. For 19 oxide and nitride films the median was 0.8 too, but that range was 0.5 to 1.6, and it predicted the changes between one laboratory's films no better than assuming none. In–Zn and In–Ga–Zn oxides read 0.45 to 0.75, and no oxide of Hf or Zr could be checked. Other temperatures are nearly unchecked, and the cold values can be much lower still, as Si₃N₄'s was at 100 K.", "at_300_k_w_per_m_k": 0.866, "along_x_y_and_z_at_300_k_w_per_m_k": [0.858, 0.797, 0.943], "by_temperature_w_per_m_k": {"100 K": 0.436, "150 K": 0.597, "200 K": 0.717, "250 K": 0.803, "300 K": 0.866, "400 K": 0.945, "500 K": 0.989, "600 K": 1.02}}, "dielectric_response": {"method": "Perturbation theory in r²SCAN+rVV10 by our DFT code, on a shifted 2×2×2 mesh, with the ions' part from the harmonic modes at Γ. One soft mode can dominate that part in a cell.", "known_error": "These weren't themselves checked against measurements. In 356 oxide cells both constants were a median 2% above those of a method in VASP, whose static constant erred by about 25% against measured oxides. That one was 1.6 to 1.8 times too high for five of nine films with much La or Zr, and only 0.4 to 0.6 of the four highest measured constants, those of Nb₂O₅, SrTa₂O₆, LaLuO₃ and a bismuth borate.", "electronic_dielectric_constant": 4.33, "static_dielectric_constant": 22.1, "mean_born_charges_e": {"Hf": 5.06, "O": -2.51, "Sc": 3.92, "Ta": 5.81}}, "run_times": ["r²SCAN+rVV10 relaxation, perturbation theory with a field and Allen–Feldman sums in our DFT code (101 atoms): 885 s on 16 vCPUs (AMD EPYC)."]}